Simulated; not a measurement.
{"formula": "La2RuRhP2O2", "space_group": "P-4m2", "property": "relaxed structure and formation energy", "method": {"name": "r²SCAN", "program": "dft", "known_error": "On compounds other than oxides and halides in our tests, it missed measured formation enthalpies by 0.06 eV per atom and volumes by 1.6% on average. Its competing phases and elements may have used any of our builds. Put on one zero, their energies agreed within 0.13 meV per atom in nine of ten, but about one magnetic run in fifty ended in another state."}, "notes": ["A learned potential took the relaxation's first steps, and DFT finished it. No distortion of lower symmetry was looked for, except any that an order of spins or orbitals brings, so the crystal may be unstable against one.", "The hull is built from a list of measured and predicted phases of these elements, in the same method. Most of those were relaxed by a learned potential and then loosely by DFT, which in a few left the potential's cell as it was.", "In our tests the cohesive energies of 22 transition metals missed by 0.4 eV per atom on average, and a compound carries its elements' errors in proportion.", "The states at the Fermi level are averaged over about 0.1 eV.", "A label such as O1 counts that element's sites, in the structure's order.", "Our list of phases has no other structure of this formula, so none was compared."], "values": {"formation_energy_eV_per_atom": -2.29, "energy_above_hull_meV_per_atom": 0, "cohesive_energy_eV_per_atom": 6.3, "band_gap_eV": 0.0, "states_at_fermi_level_per_eV_per_atom": 0.15, "unenhanced_sommerfeld_coefficient_mJ_per_K2_per_mol_of_atoms": 0.35, "density_g_per_cm3": 6.89, "volume_Å3_per_atom": 17.35, "magnetic_order": "none", "dimensions_of_bonding": 3, "is_polar": false, "nearest_neighbours_Å": {"Rh–P": 2.34, "Ru–P": 2.34, "La–O": 2.36}, "neighbours": {"La": "4 O at 2.36 Å and 4 P at 3.39 Å", "Ru": "4 P at 2.34 Å and 4 Rh at 2.84 Å [RuP₄ tetrahedron, angles 105 to 118°]", "Rh": "4 P at 2.34 Å and 4 Ru at 2.84 Å [RhP₄ tetrahedron, angles 105 to 118°]", "P": "2 Ru at 2.34 Å, 2 Rh at 2.34 Å and 4 La at 3.39 Å", "O1": "4 La at 2.36 Å", "O2": "4 La at 2.36 Å"}, "shortest_distances_of_other_pairs_Å": {"La–Ru": 3.66, "La–Rh": 3.66, "La–La": 3.78}, "lowest_mixture_of_other_formulas": [{"formula": "LaRhPO", "space_group": "P4/nmm", "share_of_atoms": 0.5, "formation_energy_eV_per_atom": -2.265, "structure_is_from": "Alexandria"}, {"formula": "LaRuPO", "space_group": "P4/nmm", "share_of_atoms": 0.5, "formation_energy_eV_per_atom": -2.252, "structure_is_by_analogy": true}], "energy_above_that_mixture_meV_per_atom": -32}, "structure": {"cell": {"a": 4.015, "c": 8.612}, "sites": [["La", "2g", 0, 0.5, 0.3553], ["Ru", "1a", 0, 0, 0], ["Rh", "1b", 0.5, 0.5, 0], ["P", "2g", 0, 0.5, 0.8608], ["O", "1c", 0.5, 0.5, 0.5], ["O", "1d", 0, 0, 0.5]], "relaxed_in": "r²SCAN", "before_relaxation": {"source": "a calculated one from the Open Quantum Materials Database", "space_group": "P-4m2", "cell": {"a": 4.029, "c": 8.549}, "sites": [["La", "2g", 0, 0.5, 0.3555], ["Ru", "1a", 0, 0, 0], ["Rh", "1b", 0.5, 0.5, 0], ["P", "2g", 0, 0.5, 0.858], ["O", "1c", 0.5, 0.5, 0.5], ["O", "1d", 0, 0, 0.5]]}}, "notes_on_the_results": {"notes": ["Through its 4 P and 4 O, La shares faces with 4 La, edges with 4 La, 2 Ru and 2 Rh, and corners with 4 La, 4 Ru and 4 Rh. Through its 4 P, Ru shares edges with 4 La and 4 Rh, and corners with 8 La and 4 Ru (Ru–P–Ru 118°). Through its 4 P, Rh shares edges with 4 La and 4 Ru, and corners with 8 La and 4 Rh (Rh–P–Rh 118°).", "The formation energy is relative to double hcp La, hcp Ru, fcc Rh, black P (measured enthalpies usually start from red P or else from white P, which lies higher) and O₂ molecules.", "No lower state came from starting with parallel spins."]}, "run_times": {"relaxation_and_ground_state": ["The learned potential PET-MAD, first guess at the structure, which DFT may not use (8 atoms): 14 s on 4 vCPUs (AMD EPYC).", "r²SCAN single point, 5 runs (8 atoms): from 9 s (216 k-points, light settings) to 21 s (576 k-points) on 4 vCPUs (AMD EPYC), summing to 77 s.", "r²SCAN relaxation (8 atoms, 294 k-points, 5 steps): 21 s on 4 vCPUs (AMD EPYC).", "r²SCAN single point with band energies (8 atoms, 294 k-points, bands at 160 k-points): 24 s on 4 vCPUs (AMD EPYC).", "Together these used 9.1 vCPU-minutes."]}}